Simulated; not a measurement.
{"material": "amorphous SiO₂/largely crystalline HfO₂ with an oxide layer of 75% W and 25% Sr", "family": "dipole layers between amorphous silica and largely crystalline hafnia", "design": {"dopant": "W", "codopant": "Sr", "share": 25}, "added_cations_1e14_per_cm2": {"Sr": 1.81, "W": 5.44}, "method": "Learned potentials made this structure. NEP89 quenched the two films, and PET-MAD relaxed them, and then, with every mass set to 25 u, melted the middle of the stack at 5000 K, held it at 3200 K for 4.5 ps, cooled it to 1400 K in 9 ps and then to 100 K, and relaxed it. r²SCAN at 500 eV (PAW, Γ point, dipole correction) then relaxed it for up to 12 steps, towards 0.12 eV/Å. Atoms tagged 0 stayed where the potentials put them, and those tagged 2 moved as one body. The undoped stacks' and crystalline oxides' values were calculated beforehand in the DFT code, with the same PAW files. A threshold shift is the vacuum step of a blank, which is the same stack with a layer of HfO₂, less this stack's.", "check_against_measurements": "This method missed its check: for six elements, differences between mean shifts were 0.32 V off, where 0.25 was allowed and predicting no change gives 0.44. That supports a large change's direction, and not its size. The other quantities are unchecked. Measured with Sr alone, in other stacks: the most negative of five caps of unknown dose (Kirsch et al., Applied Physics Letters, 2008), whose shifts were 0.25 to 0.6 V in size (Sivasubramani et al., VLSI Symposium 2007). No measured shift was compared for W.", "limits": "There is no silicon channel, gate metal or fixed charge, and the layer was put at the interface by hand. The potentials have no explicit long-range electrostatics. PET-MAD's energies favour large dipoles more than r²SCAN's do, so it probably exaggerates differences between layers. The slab's free faces can set its gap. The melt's height is fixed by an assumed volume for each oxide, which the added thickness mostly repeats.", "note": "This is one small glass. Its step scatters from glass to glass by 0.6 to 1.2 V, depending on the layer, so only the mean of many is a prediction. A state's shares are as the DFT code divides it among the atoms, and another division would give other shares.", "zero_of_the_shifts": "The blank only adds HfO₂ to HfO₂, which should shift nothing, yet its vacuum step lies 0.26 ± 0.05 V from that of the stack with no layer, for an unknown cause. So the zero of these shifts is unsure by about that much, and those from the blank were mostly more negative than the measured ones.", "threshold_shift_of_all_cells_V": {"mean": -0.501, "standard_error": 0.077, "cells": 128, "mean_from_the_stack_with_no_layer": -0.236}, "r2SCAN": {"vacuum_step_hafnia_less_silica_eV": -1.803, "slab_gap_eV": 2.386, "highest_filled_state_shares": {"O": 0.94, "Si": 0.04, "Hf": 0.0, "Sr": 0.02, "W": 0.0}, "lowest_empty_state_shares": {"O": 0.39, "Si": 0.0, "Hf": 0.05, "Sr": 0.0, "W": 0.56}, "threshold_shift_V": 0.527, "largest_force_left_eV_per_angstrom": 0.092, "dopants": {"Sr": {"effective_coordination_number": 5.16, "oxygen_bond_angstrom": 2.562, "share_of_its_oxygens_on_Si": 0.46, "share_of_its_oxygens_on_Hf": 0.23}, "W": {"effective_coordination_number": 4.46, "oxygen_bond_angstrom": 1.834, "share_of_its_oxygens_on_Si": 0.04, "share_of_its_oxygens_on_Hf": 0.65}}, "Si_O_Si_bridges": 47, "oxygens_on_one_Si": 3, "O_O_bonds": 0}, "structure_from_the_learned_potentials": {"cell_angstrom": [10.5, 10.5, 30.0], "elements": "O O O O O O Si O Si Si Si O O O O O Si Si Si O O O O O O Si Si Si O O O Si O O O O Si O O O O Si O O O O Si Si O O Si Si O O Si O O O O O Si Si Si Si O O O Si O O O Si O O Hf O O Hf Hf Hf O O O Hf O O O O Hf O O O Hf O O Hf O O O O Hf O Hf O O Hf O O O O O O Hf Hf Hf O Hf Hf O O O Hf Hf O Hf O O O Hf O Hf O O O O O O O O Hf Hf O O Hf O O O Sr O W O W O W Sr O O O O O O W O W O O O O O O W O", "tags": "0100011001001011101011011001110111101000011011110111000011000001101010102222111211211221221221212221112212222111221111111222111212112121212222111111111111111111111111111111", "positions_angstrom": [[2.609, 7.785, 8.113], [6.265, 5.58, 11.601], [5.663, 5.964, 8.33], [4.306, 8.141, 6.165], [8.296, 1.01, 6.001], [7.599, 8.011, 11.817], [9.378, 1.051, 12.296], [8.242, 5.737, 7.325], [5.286, 4.387, 8.264], [9.318, 3.98, 11.358], [10.488, 8.053, 6.279], [6.395, 3.799, 7.254], [2.978, 3.03, 11.609], [2.153, 3.563, 5.545], [5.268, 3.872, 9.78], [1.201, 9.75, 9.31], [2.037, 4.371, 11.398], [8.825, 5.439, 5.838], [1.284, 8.165, 8.963], [3.838, 4.085, 7.602], [4.637, 1.285, 9.946], [2.77, 5.745, 11.858], [0.274, 1.742, 5.834], [7.948, 0.183, 12.376], [5.669, 9.566, 12.603], [6.728, 1.001, 6.332], [0.624, 3.317, 6.079], [4.036, 9.581, 12.642], [7.761, 6.738, 9.638], [10.017, 0.59, 10.863], [6.477, 1.127, 7.959], [5.643, 0.307, 9.108], [0.529, 4.297, 12.062], [6.639, 10.034, 10.172], [5.518, 2.766, 12.022], [6.797, 8.0, 7.349], [0.807, 3.409, 9.161], [1.538, 8.068, 5.761], [9.853, 0.628, 8.029], [2.889, 5.972, 6.089], [6.051, 10.086, 5.908], [2.123, 7.283, 11.817], [1.248, 1.857, 9.366], [4.785, 4.361, 5.185], [3.686, 0.612, 12.193], [1.898, 4.406, 9.779], [4.165, 1.947, 11.391], [0.278, 0.563, 9.393], [9.567, 6.902, 5.541], [9.896, 3.662, 9.874], [6.998, 9.525, 11.675], [7.612, 6.472, 11.232], [9.976, 4.324, 5.509], [4.895, 9.647, 8.229], [7.15, 6.618, 8.142], [6.222, 2.207, 5.348], [1.163, 7.475, 13.047], [1.329, 7.394, 10.371], [7.487, 4.775, 5.076], [0.604, 3.731, 7.633], [3.409, 4.463, 6.068], [5.507, 8.925, 6.911], [6.265, 3.812, 5.634], [6.209, 4.0, 11.096], [3.359, 8.402, 11.784], [0.049, 7.833, 7.93], [9.128, 2.659, 12.389], [2.859, 7.511, 6.529], [8.886, 5.597, 11.866], [9.984, 9.557, 5.93], [10.011, 0.8, 13.77], [9.77, 0.587, 6.422], [8.848, 3.625, 22.91], [1.856, 8.876, 22.917], [7.099, 10.29, 23.396], [3.599, 1.23, 24.924], [0.098, 2.348, 20.622], [3.871, 0.608, 19.297], [1.924, 3.55, 20.852], [5.35, 2.377, 24.498], [0.676, 8.523, 18.582], [4.158, 8.188, 17.24], [3.604, 8.921, 24.876], [8.825, 8.821, 20.766], [1.495, 4.505, 19.14], [1.852, 6.154, 23.108], [7.102, 6.481, 24.92], [0.232, 4.914, 21.285], [7.1, 5.04, 23.394], [1.851, 3.626, 22.913], [3.412, 3.3, 17.235], [5.354, 3.623, 22.911], [3.6, 10.289, 23.399], [6.602, 7.236, 17.829], [8.85, 8.874, 22.914], [1.561, 4.075, 17.075], [0.102, 6.48, 24.922], [5.349, 0.902, 23.11], [7.101, 1.231, 24.92], [7.346, 4.529, 17.408], [0.208, 6.146, 19.622], [8.785, 2.596, 15.994], [8.85, 2.378, 24.495], [3.602, 3.672, 24.87], [3.597, 9.7, 21.092], [1.853, 7.625, 24.5], [1.851, 0.904, 23.109], [0.1, 1.232, 24.922], [3.602, 6.479, 24.92], [3.6, 4.644, 21.294], [4.881, 7.0, 19.671], [3.51, 0.519, 17.329], [0.101, 10.291, 23.398], [3.601, 5.04, 23.394], [8.664, 3.352, 20.851], [7.899, 9.24, 16.829], [7.156, 6.061, 19.407], [0.185, 1.554, 15.512], [7.135, 4.84, 21.276], [0.483, 2.368, 17.631], [1.853, 0.513, 15.32], [5.352, 7.626, 24.496], [1.851, 2.377, 24.498], [0.1, 8.922, 24.873], [5.544, 8.732, 20.779], [5.363, 9.833, 19.174], [5.779, 4.484, 19.269], [8.851, 0.901, 23.108], [1.645, 8.95, 20.651], [5.349, 8.874, 22.911], [5.343, 3.32, 20.843], [7.132, 9.92, 21.322], [5.352, 6.152, 23.105], [7.036, 2.29, 20.998], [7.098, 8.923, 24.87], [0.045, 10.111, 21.231], [7.101, 3.674, 24.872], [1.83, 0.17, 19.423], [0.098, 3.673, 24.869], [0.1, 5.041, 23.395], [8.851, 7.626, 24.499], [8.852, 6.153, 23.108], [7.217, 7.485, 20.786], [10.46, 0.968, 19.149], [9.03, 10.031, 19.164], [5.518, 10.15, 15.912], [8.942, 4.867, 19.41], [10.415, 5.935, 14.06], [4.226, 1.694, 14.718], [8.865, 3.628, 17.488], [1.009, 3.375, 15.271], [6.261, 8.51, 16.576], [0.076, 7.574, 21.001], [5.167, 3.628, 17.573], [6.665, 1.507, 14.355], [3.64, 9.422, 14.216], [2.343, 7.155, 19.614], [10.105, 4.92, 17.085], [10.036, 7.702, 16.164], [4.67, 5.49, 17.413], [6.412, 7.619, 15.136], [9.739, 8.772, 17.501], [8.688, 2.381, 18.833], [3.633, 6.81, 18.224], [10.24, 10.497, 16.969], [7.718, 3.686, 10.764], [5.898, 3.01, 16.117], [3.516, 2.17, 20.622], [5.233, 2.195, 18.757], [2.233, 6.056, 17.216], [3.641, 0.29, 15.526], [8.991, 7.369, 18.89]]}, "structure_after_r2SCAN": {"cell_angstrom": [10.5, 10.5, 30.0], "elements": "O O O O O O Si O Si Si Si O O O O O Si Si Si O O O O O O Si Si Si O O O Si O O O O Si O O O O Si O O O O Si Si O O Si Si O O Si O O O O O Si Si Si Si O O O Si O O O Si O O Hf O O Hf Hf Hf O O O Hf O O O O Hf O O O Hf O O Hf O O O O Hf O Hf O O Hf O O O O O O Hf Hf Hf O Hf Hf O O O Hf Hf O Hf O O O Hf O Hf O O O O O O O O Hf Hf O O Hf O O O Sr O W O W O W Sr O O O O O O W O W O O O O O O W O", "tags": "0100011001001011101011011001110111101000011011110111000011000001101010102222111211211221221221212221112212222111221111111222111212112121212222111111111111111111111111111111", "positions_angstrom": [[2.609, 7.785, 8.113], [6.27, 5.531, 11.604], [5.663, 5.964, 8.33], [4.306, 8.141, 6.165], [8.296, 1.01, 6.001], [7.614, 7.953, 11.798], [9.402, 0.98, 12.194], [8.242, 5.737, 7.325], [5.286, 4.387, 8.264], [9.295, 3.908, 11.318], [10.488, 8.053, 6.279], [6.395, 3.799, 7.254], [2.98, 2.996, 11.612], [2.153, 3.563, 5.545], [5.241, 3.856, 9.77], [1.238, 9.733, 9.29], [2.012, 4.319, 11.404], [8.825, 5.439, 5.838], [1.284, 8.149, 8.952], [3.838, 4.085, 7.602], [4.694, 1.238, 9.968], [2.699, 5.706, 11.889], [0.274, 1.742, 5.834], [7.994, 0.095, 12.316], [5.662, 9.541, 12.427], [6.728, 1.001, 6.332], [0.624, 3.317, 6.079], [4.042, 9.524, 12.521], [7.766, 6.706, 9.633], [10.033, 0.571, 10.773], [6.477, 1.127, 7.959], [5.681, 0.28, 9.098], [0.493, 4.198, 12.034], [6.733, 9.98, 10.082], [5.522, 2.732, 11.995], [6.797, 8.0, 7.349], [0.82, 3.372, 9.148], [1.538, 8.068, 5.761], [9.853, 0.628, 8.029], [2.889, 5.972, 6.089], [6.051, 10.086, 5.908], [2.092, 7.258, 11.773], [1.309, 1.83, 9.316], [4.785, 4.361, 5.185], [3.622, 0.554, 12.128], [1.884, 4.381, 9.788], [4.161, 1.906, 11.384], [0.325, 0.548, 9.339], [9.567, 6.902, 5.541], [9.894, 3.55, 9.855], [7.034, 9.464, 11.592], [7.617, 6.417, 11.218], [9.976, 4.324, 5.509], [4.895, 9.647, 8.229], [7.15, 6.618, 8.142], [6.222, 2.207, 5.348], [1.134, 7.531, 12.984], [1.298, 7.339, 10.333], [7.487, 4.775, 5.076], [0.604, 3.731, 7.633], [3.409, 4.463, 6.068], [5.507, 8.925, 6.911], [6.265, 3.812, 5.634], [6.198, 3.963, 11.068], [3.353, 8.342, 11.689], [0.049, 7.833, 7.93], [9.052, 2.576, 12.346], [2.859, 7.511, 6.529], [8.885, 5.524, 11.828], [9.984, 9.557, 5.93], [10.137, 0.734, 13.606], [9.77, 0.587, 6.422], [9.072, 3.696, 22.556], [2.079, 8.947, 22.563], [7.322, 10.361, 23.041], [3.822, 1.301, 24.57], [0.314, 2.409, 20.278], [4.113, 0.694, 18.986], [2.156, 3.58, 20.513], [5.574, 2.448, 24.144], [0.917, 8.758, 18.256], [4.257, 8.305, 16.927], [3.827, 8.992, 24.521], [9.022, 8.884, 20.42], [1.744, 4.534, 18.806], [2.075, 6.225, 22.753], [7.325, 6.552, 24.565], [0.481, 4.98, 20.944], [7.323, 5.11, 23.04], [2.074, 3.697, 22.558], [3.61, 3.38, 16.868], [5.577, 3.694, 22.557], [3.823, 10.36, 23.044], [6.735, 7.346, 17.628], [9.073, 8.945, 22.559], [1.761, 4.174, 16.729], [0.325, 6.551, 24.567], [5.572, 0.973, 22.755], [7.324, 1.302, 24.566], [7.578, 4.627, 17.118], [0.481, 6.195, 19.308], [8.945, 2.686, 15.673], [9.073, 2.448, 24.141], [3.825, 3.743, 24.515], [3.825, 9.779, 20.737], [2.076, 7.696, 24.145], [2.074, 0.975, 22.755], [0.323, 1.303, 24.568], [3.826, 6.55, 24.566], [3.812, 4.716, 20.945], [4.901, 7.16, 19.365], [3.69, 0.623, 17.06], [0.324, 10.362, 23.044], [3.824, 5.11, 23.039], [8.898, 3.382, 20.51], [8.128, 9.24, 16.49], [7.459, 6.072, 19.049], [0.375, 1.633, 15.224], [7.378, 4.914, 20.904], [0.641, 2.492, 17.316], [2.06, 0.652, 15.032], [5.575, 7.697, 24.141], [2.074, 2.448, 24.143], [0.323, 8.993, 24.519], [5.755, 8.801, 20.42], [5.603, 9.907, 18.808], [5.929, 4.655, 18.923], [9.074, 0.972, 22.753], [1.851, 9.039, 20.294], [5.572, 8.945, 22.556], [5.565, 3.43, 20.483], [7.346, 9.981, 20.975], [5.575, 6.222, 22.751], [7.241, 2.372, 20.667], [7.321, 8.994, 24.516], [0.25, 10.186, 20.873], [7.324, 3.745, 24.517], [2.066, 0.316, 19.128], [0.321, 3.744, 24.514], [0.324, 5.112, 23.04], [9.074, 7.697, 24.144], [9.075, 6.224, 22.753], [7.416, 7.548, 20.377], [10.664, 1.004, 18.805], [9.194, 10.095, 18.835], [5.725, 10.228, 15.683], [9.21, 4.889, 19.069], [10.453, 5.916, 13.976], [4.465, 1.696, 14.448], [9.082, 3.688, 17.174], [1.188, 3.46, 14.951], [6.442, 8.596, 16.332], [0.272, 7.657, 20.645], [5.337, 3.765, 17.226], [6.894, 1.638, 14.135], [3.748, 9.345, 14.118], [2.435, 7.199, 19.295], [10.297, 4.992, 16.728], [10.331, 7.803, 15.858], [4.816, 5.614, 17.039], [6.49, 7.649, 14.922], [9.958, 8.852, 17.183], [8.876, 2.422, 18.503], [3.782, 6.905, 17.89], [10.406, 10.627, 16.678], [7.698, 3.646, 10.701], [6.089, 3.224, 15.76], [3.768, 2.246, 20.314], [5.448, 2.331, 18.413], [2.347, 6.156, 16.906], [3.826, 0.329, 15.274], [9.263, 7.417, 18.502]]}, "run_times": ["melt and quench of 2 cells with the learned potential PET-MAD, 64 runs (172 atoms): 2,326 to 5,954 s each on 4 vCPUs (AMD EPYC, Intel Xeon).", "r²SCAN relaxation, 128 runs (172 atoms): 147 to 1,812 s each on 16 vCPUs (AMD EPYC, Intel Xeon).", "HSE06 single point, 4 runs (172 atoms): 486 to 867 s each on 16 vCPUs (AMD EPYC, Intel Xeon)."]}